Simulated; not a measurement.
{"formula": "Na2Cu(SO4)2·2H2O", "space_group": "P2_1/c", "property": "orbital make-up of the electronic states", "method": {"name": "r²SCAN+U (U = 3 eV on Cu), with Löwdin's projections of the states", "program": "our DFT code", "known_error": "In our tests on eleven compounds of Cr to Ni, VASP's U, which acts on other orbitals than our DFT code's, gave the d states 1 to 9 points more of the valence edge, in one made the lowest empty state another band's, and moved the d states' centre up by up to 0.4 eV and the anion's p down by up to 0.6 in the five where those were compared, while another choice of orbitals often changes a share by 10 to 60% of itself."}, "notes": ["Our DFT code projects the states on free atoms' orbitals, made orthogonal by Löwdin's method, and our own script averages over energy, so counts and shares are approximate.", "A shell's centre is the mean energy of the middle 80% of its filled states, over all its element's atoms, and its marks are the means around their 10% and 90% points. Its count includes its share of the bonds, so a formally empty shell has one too.", "What a shell has below the lowest energy that is counted, as in the 2s bands of N, O and F, is left out, so its count can be short.", "Energies are from the valence-band top, and states are counted down to −12 eV. A shell may have gaps between its marks, so its centre is a mean and needn't be a level. Weight in a distant band can pull a mark far out, and the centre too.", "The U lowers the filled states of the shell that it acts on and raises the empty ones, so these figures depend on its size.", "The shares of the highest filled and the lowest empty state are means over any states that are degenerate with them. Those within 0.3 eV can differ, since a flatter band nearby can outweigh that state.", "The rest of the states lies in shells that aren't named, such as most elements' outer s, or in no orbital, as between the atoms. Most metals' empty p shells aren't projected on, so their neighbours' counts and shares take in part of that weight.", "The remaining notes are on the crystal's structure and ground state.", "In our tests on ten oxides and oxychlorides of divalent Cu, the gap in r²SCAN with a U missed measured ones by 0.4 eV on average, and was from 1.0 too narrow to 0.4 too wide.", "r²SCAN+U can choose the wrong magnetic order, or give one to a crystal that really has none."], "caution": "The crystal's structure or ground state is in some doubt; see the notes after the results.", "values": {"filled_shells": {"Cu 3d": {"electrons_per_atom": 9.2, "centre_eV": -3.2, "lower_mark_eV": -5.5, "upper_mark_eV": -1.4}, "H 1s": {"electrons_per_atom": 0.4, "centre_eV": -7.5, "lower_mark_eV": -8.9, "upper_mark_eV": -4.5}, "S 3p": {"electrons_per_atom": 1.2, "centre_eV": -6.03, "lower_mark_eV": -7.1, "upper_mark_eV": -3.6}, "O 2p": {"electrons_per_atom": 5.0, "centre_eV": -3.16, "lower_mark_eV": -7.3, "upper_mark_eV": -0.4}}, "shares_within_0.3_eV_of_the_valence_band_top_percent": {"O 2p": 91, "Cu 3d": 8, "the rest": 1}, "shares_within_0.3_eV_of_the_conduction_band_bottom_percent": {"Cu 3d": 72, "O 2p": 21, "S 3p": 1, "the rest": 6}, "shares_of_the_highest_filled_state_percent": {"O 2p": 85, "Cu 3d": 13, "the rest": 1}, "shares_of_the_lowest_empty_state_percent": {"Cu 3d": 72, "O 2p": 20, "S 3p": 1, "the rest": 7}, "other_spins_edge_below_the_valence_band_top_eV": 0.03, "other_spins_edge_above_the_conduction_band_bottom_eV": 3.37, "top_and_bottom_have_opposite_spins": false}, "structure": {"cell": {"a": 5.76, "b": 12.604, "c": 5.529, "beta": 108.72}, "sites": [["Na", "4e", 0.4286, 0.1238, 0.7886], ["Cu", "2a", 0, 0, 0], ["H", "4e", 0.0697, 0.2006, 0.0165], ["H", "4e", 0.2942, 0.1453, 0.2162], ["S", "4e", 0.2394, 0.6182, 0.0452], ["O", "4e", 0.0023, 0.6724, 0.9861], ["O", "4e", 0.17, 0.1352, 0.0473], ["O", "4e", 0.2352, 0.5419, 0.8337], ["O", "4e", 0.295, 0.5579, 0.2863], ["O", "4e", 0.4409, 0.6939, 0.0605]], "relaxed_in": "r²SCAN+U (U = 3 eV on Cu)", "starting_structure": "a measured one from the Crystallography Open Database"}, "ground_state": {"method": "r²SCAN+U", "program": "our DFT code", "energy_above_hull_meV_per_atom": 0, "magnetic_order": "ferromagnetic", "kind_of_order_is_decided_in_this_method": false}, "notes_on_the_results": {"notes": ["The remaining notes are on the crystal's structure and ground state.", "The magnetic order is undecided, since the lowest states are too close to rank with confidence.", "The electrons with a U may settle in several states, and this is the lowest that a search found in this cell."]}, "run_times": {"this_property": ["Our DFT code, r²SCAN+U single point with density of states (38 atoms, 75 k-points, 550-point k-mesh for the density of states, spin-polarised): 2.4 min on 16 vCPUs (AMD EPYC)."]}}